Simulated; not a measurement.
{"film": "amorphous In–Mg oxide (In:Mg = 5:1)", "defect": "an oxygen vacancy", "series": "Oxygen vacancies in amorphous In–Mg oxide (In:Mg = 5:1), from site to site", "method": "Plane-wave PAW DFT in our DFT code, at the one k-point (¼, ¼, ¼) and at the film's own fixed lattice. r²SCAN found the structures, with the middle of a smooth cutoff at 330 eV in the searches and then at 540 eV. HSE06, DD-PBE0 and HISS are single points at those structures, at 510 eV. DD-PBE0 has 1/ε∞ = 0.254 of exact exchange, by the film's calculated ε∞, and HISS is a double range-separated hybrid. An even number of electrons was relaxed without spin, and then tested for a lower magnetic state in r²SCAN, but in the hybrids only at saddles with a narrow gap. \"HSE06, relaxed\" is no single point, but has each structure converged again in HSE06. At each charge DFT relaxed starting structures about the site, and for a full shell that stayed there a learned potential proposed more. The lowest form at the site was taken, which needn't be the lowest in the cell. Where hops were searched, it then settled, step by step, into any lower minimum that it reaches with its electrons kept, either over less than 0.2 eV or, if that minimum is no hop away, by a way no higher than its lowest hop. Values are for the settled form unless they say otherwise. A vacancy lies at that O site of the perfect film which is left over when all O are matched to those by the least movement, so it can move while trapped electrons stay on some of the same metals. An ionised one often settles at another site, and its main level then includes that move. Annealing, which wasn't done, would let an ionised one find lower sites and the glass close up further about it, and so raise its levels. Where no other start held two electrons, some moved metals or an O by 1 to 3 Å to make room for them, and how fast such a form arises is unknown. A formation energy has the Fermi level at the conduction edge, counts O from ½O₂ and H from ½H₂ at rest, and has Kumagai and Oba's correction for a charge's images. A level (q/q′) is the Fermi level at which those charges tie. Levels are counted from the same method's conduction edge in the perfect cell, with its atoms at rest, so a negative one is in the gap and a positive one in the band. That edge is at Γ, from a 2×2×2 mesh. Electrons that spread over more than a quarter of the atoms are the band's, and give no value. Atoms' shares and charges, lengths and harmonic wavenumbers are r²SCAN's. A free energy adds the ideal gas and three modes for each atom that comes or goes, and no other change in the film's vibrations or edges. To see whether the glass itself had relaxed, each full shell's form was undone, with any missing O put back in the best of up to 25 holes. A form one hop away wasn't, and may include such a gain. It's the end of one of the lowest few hops, and others may end lower. A metal counts as bonded to O and to H within 2.65 and 2.45 Å for In and 2.65 and 2.45 Å for Mg. A bond to O is broken or made if it passes that by 0.15 Å on both sides. Coordinates are in Å from the O, the vacant site, the H or the middle of two H.", "film's_making": "The film is modelled by 6 cubic and periodic cells of 145 atoms, with no surface and no hydrogen of their own. They're fully oxidised (In at +3, Mg at +2), so no cation dopes them, and they have no carriers. A learned potential cooled each from a melt, at 30 K/ps from 1,900 to 700 K, at no pressure. Its cations began mixed at random, and cells so small can't show whether they would separate. 2 more of this film's cells were dropped for beginning to crystallise. r²SCAN relaxed the cells to zero pressure, though a cube keeps a shear stress, mostly of 1 to 2 GPa, and aged them: it put a vacancy (neutral, and +2) or a proton at each O, or a hydride beside each metal atom, relaxed, undid that and relaxed again, and kept forms that were over 0.04 eV lower with no O–O or metal–metal bond. A wider search can still find lower ones. A sputtered or ALD film isn't made so, and its structure may differ.", "known_errors": "A random sample of defects was repeated, across some tens of amorphous oxides of In or Sn with various other cations. At the same structures, 34 r²SCAN levels differed in VASP by 0.03 eV, and 70 formation energies by 0.05 (root mean squares; 2 and 4% of the gap). From each method's conduction edge, 136 levels lay on average 0.53 eV higher in r²SCAN than in the RPA with G₀W₀'s edge, and 0.38 higher in HSE06 (20 and 14% of G₀W₀'s gap). DD-PBE0's and HISS's differed from the RPA's by 2 and 4% of it (root mean squares), though their gaps are 19 and 23% wider. None of those was a one-electron level, or that of a hydroxyl's own search. The following tests are of the same methods in amorphous In–Ga–Zn oxides, and not in this film. At 34 sites r²SCAN's search was repeated with twice the effort and another seed. Of their 60 forms, 49 kept their energy within 0.05 eV. Seven came out lower, by up to 0.4 eV (about 30% of r²SCAN's gap), and four higher, by up to 0.75. Forms in five compositions were relaxed again in cells eight times as large, in r²SCAN at the lower cutoff and with no new search. Some bare vacancies then gave their electrons to the band, and fell by 0.4 to 1.5 eV (30% of r²SCAN's gap or more), so the small cell can hold forms that a film wouldn't. They were all three neutral ones whose filled level lay within 0.3 eV of the conduction edge, three of 13 from there to 0.7, and seven of nine at +1 within 0.6, but none of 13 deeper forms. With electrons kept at the defect, 39 levels moved by 0.05 eV (root mean square; 4% of that gap), and 81 formation energies by 0.06, but 20 others, in which more than five atoms move over 0.5 Å, by 0.18 (15%). Where the ionised vacancy barely stays at its site, how far it settles depends on the search. ", "lab_check": "Nothing that this method gives for defects in this film has been checked against measurements. Against six measured amorphous oxides with Sn or Mg, HSE06's gaps were on average 31% too narrow, and HISS's and DD-PBE0's 12 and 15% off (root mean squares). What follows is of the same method in oxides of In, Ga and Zn alone. We found no measured thermodynamic level or formation energy of this defect in an amorphous film, so those and their trends with composition are unchecked. In crystalline ZnO, each method makes the vacancy deep, with no stable +1 charge, as is observed. Its filled level's depth there was 32% (1.0 eV) less than its absorption peak's energy in HSE06, which misses our bar of 0.8 eV, and 9 to 11% less in DD-PBE0 and HISS. With no bar set, 53 neutral vacancies' filled levels in amorphous InGaZnO₄ were compared with the mean optical depths of states in two sorts of transistor, which were put down to vacancies only by comparison with DFT. On average HSE06's were 17 and 31% too shallow, DD-PBE0's 36 and 13% too deep, and HISS's within 15%. HSE06's gap of amorphous InGaZnO₄ is 21% under measured ones, and DD-PBE0's and HISS's are 8 to 9% over.", "cell": {"atoms": "In50 Mg10 O85", "side_Å": 12.34, "film's_density_g/cm³": 6.47}, "site": "cell 4, site 64 (In4), an O that was chosen at random, apart from its cell's others", "that_O_in_the_perfect_film": {"its_metals_(and_how_many_O_each_has)": "In at 2.18 Å (6 O), In at 2.23 Å (5 O), In at 2.26 Å (6 O), In at 2.28 Å (5 O)", "Bader_charge_e": -1.29, "electron's_potential_energy_over_the_mean_at_O_eV": -0.13, "atoms_within_3.5_Å_xyz": "O 0.00 0.00 0.00; In 0.93 1.11 -1.62; In 1.89 -0.22 1.16; In -0.98 -2.04 0.00; In -2.10 0.84 0.27; O 2.51 1.22 -0.21; O -2.41 -0.35 -1.45; O 0.01 -2.32 -1.76; O -2.44 -1.14 1.26; O -1.26 2.23 1.57; O 1.13 -0.56 3.00; O 2.68 -1.90 0.24; O 0.82 3.23 -0.81; O -0.51 1.81 -2.94"}, "cell's_gap_eV": {"r²SCAN": 1.35, "HSE06": 2.25, "DD-PBE0": 2.98, "HISS": 3.13, "HSE06, relaxed": 2.3}, "calculated_static_permittivity_in_the_correction": 14.6, "charges": [{"charge": "+2", "starting_structures": "28, of which 1 went to another place or bonding", "film's_change": {"furthest_move": "O by 1.42 Å", "move_over_0.5_Å": "5 O and 2 In", "bonds_broken": "5 In–O and 1 Mg–O", "bonds_made": "6 In–O"}, "atoms_within_3.5_Å_xyz": "O -1.10 0.12 -1.26; In 0.79 1.21 -1.66; O 1.86 1.24 0.18; In -1.07 -2.20 0.00; In -2.23 1.06 0.18; In 2.28 -0.39 1.33; O -1.12 2.09 1.59; O -2.39 -1.06 1.14; O 0.05 -2.38 -1.69; O 1.14 -0.54 2.98; O 2.27 -0.18 -2.45; In 0.82 3.04 1.26; O 2.80 -1.98 0.21", "formation_energy_eV": {"r²SCAN": 1.98, "HSE06": 1.88, "DD-PBE0": 2.53, "HISS": 2.83, "HSE06, relaxed": 1.92}, "of_which_the_images'_correction_in_r²SCAN_eV": 0.3, "a_lower_form_one_hop_away": {"hop": "the vacancy moves", "barrier_in_r²SCAN_eV": 1.34, "formation_energy_eV": {"r²SCAN": 1.92, "HSE06": 2.06, "DD-PBE0": 2.72, "HISS": 3.2, "HSE06, relaxed": 2.1}}}, {"charge": "+1", "starting_structures": "5, of which 5 gave electrons to the conduction band", "no_form": "r²SCAN found none here, and the hybrids weren't tried."}, {"charge": "0", "starting_structures": "68, of which 51 gave electrons to the conduction band and 3 went to another place or bonding", "trapped_electrons": {"of_the_highest_filled_level": "In with 4 O has 18% (and gains 0.55 e), In with 4 O has 17% (and gains 0.52 e)", "closest_of_those_metals": "In–In at 2.96 Å, against 3.59 in the perfect film"}, "film's_change": {"furthest_move": "O by 1.16 Å", "move_over_0.5_Å": "12 O and 7 In", "bonds_broken": "8 In–O", "bonds_made": "12 In–O and 1 Mg–O"}, "atoms_within_3.5_Å_xyz": "In 0.60 0.98 -1.31; In -1.86 0.45 0.26; O 1.89 1.35 0.41; O -0.10 -2.08 -1.64; O -1.20 2.13 1.48; In 2.61 -0.35 1.29; In -1.02 -2.83 0.05; O -2.39 -1.54 1.25; O 2.15 -0.11 -2.38; O 1.36 -0.51 2.92; O -2.88 -0.25 -1.59; In 0.80 3.04 1.23; O 2.80 -2.04 0.23; O 0.80 3.25 -0.94; In 2.08 -2.15 -1.78", "trapped_electrons'_Kohn–Sham_level_eV": {"r²SCAN": -0.31, "HSE06": -0.76, "DD-PBE0": -1.43, "HISS": -1.2, "HSE06, relaxed": -0.85}, "formation_energy_eV": {"r²SCAN": 3.43, "HSE06": 3.14, "DD-PBE0": 3.16, "HISS": 3.51, "HSE06, relaxed": 3.15}}], "level_(+2/0)_from_the_conduction_edge_eV": {"r²SCAN": 0.72, "HSE06": 0.63, "DD-PBE0": 0.32, "HISS": 0.34, "HSE06, relaxed": 0.61}, "that_level_with_the_lower_forms_one_hop_away_eV": {"r²SCAN": 0.75, "HSE06": 0.54, "DD-PBE0": 0.22, "HISS": 0.15, "HSE06, relaxed": 0.52}, "stable_charge_at_the_conduction_edge,_before_any_hop": {"r²SCAN": "+2", "HSE06": "+2", "DD-PBE0": "+2", "HISS": "+2", "HSE06, relaxed": "+2"}, "those_methods_agree_on_it": true, "notes": ["At charge +2, the film doesn't go back once the defect is undone, but in r²SCAN stays 0.06 eV over where it began.", "At charge 0, the first starts gave no form, so further ones moved metals or an O by 1 to 3 Å, and how fast this one arises is unknown.", "At charge 0, a start in which the vacancy went to another site lay 0.7 eV lower in the search."], "note_on_the_runs": "A run of rough relaxations has up to four, with the time of all and the steps of the longest.", "run_times": ["rough r²SCAN relaxations of a search, in our DFT code, 54 runs (144 to 145 atoms): 54 to 2,138 s each on 4 vCPUs (AMD EPYC, Intel Xeon).", "relaxations with a learned potential, and not DFT, 2 runs (144 atoms): 6 to 8 s each on one shared H100.", "r²SCAN relaxation and single point, in our DFT code, 4 runs (144 to 145 atoms): 127 to 187 s each on 8 vCPUs (AMD EPYC).", "single points in HSE06, DD-PBE0, HISS, with the search for lower states, in our DFT code, 3 runs (144 to 145 atoms): 38 to 44 s each on one H100.", "HSE06 relaxation and single point, in our DFT code, 3 runs (144 to 145 atoms): 20 to 28 s each on one H100.", "the molecule O₂ in each method, in our DFT code (2 atoms): 59 s on one H200.", "r²SCAN force constants by finite differences, in our DFT code (145 atoms): 182 s on 8 vCPUs (AMD EPYC).", "single points in r²SCAN, HSE06, DD-PBE0, HISS, with the search for lower states, in our DFT code (145 atoms): 4,831 s on 32 vCPUs (Intel Xeon).", "single points in HSE06, with the search for lower states, in our DFT code (145 atoms): 760 s on 32 vCPUs (AMD EPYC)."]}